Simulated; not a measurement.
{"series": "Hyperfine couplings: oxygen vacancies in amorphous In–Ga–Zn oxide (In:Ga:Zn = 1:1:2)", "what_changes": "the site", "about": "These values are gathered from the members' own records, and the series may have further members that aren't given here. A pair of members is compared in the methods that have both. The methods disagree on it if two put it in opposite orders, each by more than any stated margin, and it's otherwise too close to tell if one is within that margin. Signs are counted likewise. A percentage is null where the mean size is within the margin. Agreement between methods doesn't show that they're right.", "quantities": [{"quantity": "the standard deviation of the whole ESR pattern at charge +1, in mT", "methods_and_checks": ["Plane-wave PAW DFT in VASP 6.6.1, with the potentials In_d, Ga_d_GW, Zn, O and H, at 450 eV, in a periodic amorphous cell of about 72 metal atoms, made self-consistent at the one k-point (¼, ¼, ¼). Each run begins with a rough one in PBEsol, which in a charged cell gives a BRMIX warning, as it starts from neutral atoms. Every run is a single point at a structure that r²SCAN relaxed in our DFT code, in a cell that a learned potential had quenched. A defect's structure is a minimum from a search about one site. It needn't be the lowest there, nor its charge the stable one. The cell has one defect for about 100 O, and a uniform background cancels any charge. Its O are matched to the perfect film's by the least movement, which also names any vacant site, and a distance from the defect is from the nearest of that site and its H. r²SCAN and LAK are meta-GGAs, and HSE06 is a screened hybrid. A hyperfine coupling, as ESR or ENDOR sees it, is between the cell's one unpaired electron and a nucleus, with the atoms at rest, scalar relativity and no spin–orbit coupling. It has an isotropic (Fermi contact) part and a dipolar one, and its principal values include both. The core's polarisation is included for O, and left out for the metals. The nuclear g-factors are 5.586 for ¹H, −0.758 for ¹⁷O, 1.231 for ¹¹⁵In, 1.344 for ⁶⁹Ga and 0.350 for ⁶⁷Zn, from PySCF's table. An atom's spin is that within its own sphere, so the atoms' spins add up to less than one, and H's small sphere holds only about 37% of a neutral H atom's. The spread is the share of the atoms over which the spin lies, by the participation ratio of their spins' sizes. The pattern's standard deviation is that in field of all the ESR lines together, resolved splittings included, from the couplings of all the cell's In, Ga and H, taken as those isotopes, over all directions, at a g of 2 and in a much greater field. It isn't one line's width, and where one nucleus gives most of it, ESR may see separate lines. In, Ga and Zn count as bonded to O within 2.65, 2.35 and 2.5 Å, and to H within 2.45, 2.2 and 2.25, and H to O within 1.3. Such a form is almost never the stable one, and many sites have none. Of about 2,100, 99% lay over the mean of the two neighbouring charges in HSE06, and a neutral H atom by 1.7 to 3.2 eV. In eight small radicals in r²SCAN, each element's largest principal values were on average within 3% of those of PySCF with all electrons. In another, whose spin lies in a p orbital of O, r²SCAN's isotropic part there was 50% too large, and HSE06's 4%. At a Zn with spin in its d shell, the core's term that is left out can exceed the isotropic coupling. In six defects' cells in r²SCAN, four k-points moved the largest isotropic coupling by at most 3%, though in three the gap closed, so a larger cell, which wasn't tried, might not hold the electron so. LAK's and HSE06's values are at r²SCAN's structure, and would differ at their own. No second code has repeated a film. Against the largest principal values at ten nuclei, of interstitial Zn in ZnSe, H in CaF₂, muonium in MgO and the radicals ZnH, GaO and InO, HSE06's median miss was 5%, with eight within 30%, which passes our bars of 15% and three quarters. r²SCAN's was 5%, and LAK's 6%. But the only Ga and In among them, in GaO and InO, were 46 and 68% too small in HSE06, 30 and 44% in r²SCAN, and 10 and 12% in LAK. We found no measured coupling of a vacancy, or in a film."], "members": [{"member": "cell 1, site 112", "r²SCAN": 488.5, "LAK": 501.8, "HSE06": 536.6}, {"member": "cell 1, site 132", "note": "Its form relaxes to another structure in HSE06.", "r²SCAN": 49.1, "LAK": 50.5, "HSE06": 50.6}, {"member": "cell 1, site 73", "r²SCAN": 476.6, "LAK": 492.6, "HSE06": 501.3}, {"member": "cell 2, site 103", "r²SCAN": 64.3, "LAK": 66.6, "HSE06": 67.2}, {"member": "cell 2, site 115", "note": "Its form lies over another that a wider search found at its site.", "r²SCAN": 17.0, "LAK": 10.5, "HSE06": 16.2}, {"member": "cell 2, site 115, from a later search", "note": "Its form is shallow in r²SCAN, and may ionise in a larger cell.", "r²SCAN": 26.4, "LAK": 17.8, "HSE06": 26.3}, {"member": "cell 2, site 126", "note": "Its form lies over another that a wider search found at its site.", "r²SCAN": 238.7, "LAK": 235.8, "HSE06": 260.2}, {"member": "cell 2, site 126, from a later search", "note": "Its form is shallow in r²SCAN, and may ionise in a larger cell.", "r²SCAN": 364.0, "LAK": 381.7, "HSE06": 408.2}, {"member": "cell 2, site 153", "note": "Its form is shallow in r²SCAN, and may ionise in a larger cell. Its form lies over another that a wider search found at its site.", "r²SCAN": 43.5, "LAK": 41.5, "HSE06": 44.9}, {"member": "cell 2, site 153, from a later search", "note": "Its form is shallow in r²SCAN, and may ionise in a larger cell.", "r²SCAN": 45.8, "LAK": 44.0, "HSE06": 46.9}, {"member": "cell 3, site 109", "r²SCAN": 312.1, "LAK": 313.2, "HSE06": 337.0}, {"member": "cell 3, site 120", "note": "Its form is shallow in r²SCAN, and may ionise in a larger cell.", "r²SCAN": 255.2, "LAK": 253.1, "HSE06": 302.1}, {"member": "cell 3, site 122", "note": "Its form is shallow in r²SCAN, and may ionise in a larger cell.", "r²SCAN": 237.3, "LAK": 240.9, "HSE06": 270.4}, {"member": "cell 4, site 107", "r²SCAN": 271.5, "LAK": 275.5, "HSE06": 297.4}, {"member": "cell 4, site 136", "note": "Its form lies over another that a wider search found at its site.", "r²SCAN": 521.9, "LAK": 555.1, "HSE06": 557.2}, {"member": "cell 4, site 136, from a later search", "r²SCAN": 466.7, "LAK": 483.5, "HSE06": 494.4}, {"member": "cell 4, site 83", "note": "Its form lies over another that a wider search found at its site.", "r²SCAN": 39.8, "LAK": 39.3, "HSE06": 39.3}, {"member": "cell 4, site 83, from a later search", "note": "Its form is shallow in r²SCAN, and may ionise in a larger cell.", "r²SCAN": 123.9, "LAK": 115.9, "HSE06": 137.2}, {"member": "cell 4, site 85", "r²SCAN": 57.8, "LAK": 58.6, "HSE06": 59.7}, {"member": "cell 5, site 118", "r²SCAN": 102.5, "LAK": 97.1, "HSE06": 103.9}, {"member": "cell 5, site 159", "r²SCAN": 71.1, "LAK": 73.9, "HSE06": 73.8}, {"member": "cell 5, site 79", "r²SCAN": 95.1, "LAK": 84.8, "HSE06": 98.8}, {"member": "cell 5, site 81", "note": "Its form is shallow in r²SCAN, and may ionise in a larger cell.", "r²SCAN": 30.8, "LAK": 20.9, "HSE06": 29.1}, {"member": "cell 6, site 116", "r²SCAN": 337.7, "LAK": 346.5, "HSE06": 371.6}, {"member": "cell 6, site 120", "note": "Its form is shallow in r²SCAN, and may ionise in a larger cell.", "r²SCAN": 41.0, "LAK": 40.0, "HSE06": 40.6}, {"member": "cell 6, site 122", "note": "Its form lies over another that a wider search found at its site.", "r²SCAN": 240.9, "LAK": 235.8, "HSE06": 268.5}, {"member": "cell 6, site 122, from a later search", "r²SCAN": 191.4, "LAK": 181.5, "HSE06": 209.3}, {"member": "cell 6, site 156", "r²SCAN": 68.9, "LAK": 67.0, "HSE06": 68.9}, {"member": "cell 7, site 108", "r²SCAN": 75.9, "LAK": 78.0, "HSE06": 77.5}, {"member": "cell 7, site 125", "note": "Its form is shallow in r²SCAN, and may ionise in a larger cell.", "r²SCAN": 236.6, "LAK": 235.0, "HSE06": 268.3}, {"member": "cell 7, site 139", "r²SCAN": 48.2, "LAK": 49.7, "HSE06": 49.6}, {"member": "cell 7, site 89", "note": "Its form is shallow in r²SCAN, and may ionise in a larger cell.", "r²SCAN": 107.7, "LAK": 92.4, "HSE06": 117.5}, {"member": "cell 8, site 121", "note": "Its form is shallow in r²SCAN, and may ionise in a larger cell.", "r²SCAN": 76.2, "LAK": 63.5, "HSE06": 84.4}, {"member": "cell 8, site 130", "r²SCAN": 63.4, "LAK": 64.9, "HSE06": 64.2}, {"member": "cell 8, site 133", "r²SCAN": 136.5, "LAK": 127.2, "HSE06": 151.0}, {"member": "cell 8, site 79", "note": "Its form lies over another that a wider search found at its site.", "r²SCAN": 81.2, "LAK": 83.2, "HSE06": 83.4}, {"member": "cell 8, site 79, from a later search", "r²SCAN": 78.3, "LAK": 81.0, "HSE06": 81.7}], "agreement": {"margin": 1.0, "all methods": {"on_each_member's_sign": {"agree": 37, "disagree": 0}, "on_each_pair's_order": {"agree": 647, "disagree": 11, "too_close_to_tell": 8}}, "LAK against r²SCAN": {"on_each_member's_sign": {"agree": 37, "disagree": 0}, "on_each_pair's_order": {"agree": 650, "disagree": 7, "too_close_to_tell": 9}, "mean_difference": 0.454, "mean_absolute_difference_as_percent_of_the_mean_size": 4.0, "mean_absolute_difference_in_changes_between_members_as_percent_of_their_mean_size": 6.4}, "HSE06 against r²SCAN": {"on_each_member's_sign": {"agree": 37, "disagree": 0}, "on_each_pair's_order": {"agree": 655, "disagree": 5, "too_close_to_tell": 6}, "mean_difference": 13.8, "mean_absolute_difference_as_percent_of_the_mean_size": 8.4, "mean_absolute_difference_in_changes_between_members_as_percent_of_their_mean_size": 10.7}}}, {"quantity": "¹¹⁵In's isotropic coupling at the metal with the most spin at charge +1, in MHz", "methods_and_checks": ["Plane-wave PAW DFT in VASP 6.6.1, with the potentials In_d, Ga_d_GW, Zn, O and H, at 450 eV, in a periodic amorphous cell of about 72 metal atoms, made self-consistent at the one k-point (¼, ¼, ¼). Each run begins with a rough one in PBEsol, which in a charged cell gives a BRMIX warning, as it starts from neutral atoms. Every run is a single point at a structure that r²SCAN relaxed in our DFT code, in a cell that a learned potential had quenched. A defect's structure is a minimum from a search about one site. It needn't be the lowest there, nor its charge the stable one. The cell has one defect for about 100 O, and a uniform background cancels any charge. Its O are matched to the perfect film's by the least movement, which also names any vacant site, and a distance from the defect is from the nearest of that site and its H. r²SCAN and LAK are meta-GGAs, and HSE06 is a screened hybrid. A hyperfine coupling, as ESR or ENDOR sees it, is between the cell's one unpaired electron and a nucleus, with the atoms at rest, scalar relativity and no spin–orbit coupling. It has an isotropic (Fermi contact) part and a dipolar one, and its principal values include both. The core's polarisation is included for O, and left out for the metals. The nuclear g-factors are 5.586 for ¹H, −0.758 for ¹⁷O, 1.231 for ¹¹⁵In, 1.344 for ⁶⁹Ga and 0.350 for ⁶⁷Zn, from PySCF's table. An atom's spin is that within its own sphere, so the atoms' spins add up to less than one, and H's small sphere holds only about 37% of a neutral H atom's. The spread is the share of the atoms over which the spin lies, by the participation ratio of their spins' sizes. The pattern's standard deviation is that in field of all the ESR lines together, resolved splittings included, from the couplings of all the cell's In, Ga and H, taken as those isotopes, over all directions, at a g of 2 and in a much greater field. It isn't one line's width, and where one nucleus gives most of it, ESR may see separate lines. In, Ga and Zn count as bonded to O within 2.65, 2.35 and 2.5 Å, and to H within 2.45, 2.2 and 2.25, and H to O within 1.3. Such a form is almost never the stable one, and many sites have none. Of about 2,100, 99% lay over the mean of the two neighbouring charges in HSE06, and a neutral H atom by 1.7 to 3.2 eV. In eight small radicals in r²SCAN, each element's largest principal values were on average within 3% of those of PySCF with all electrons. In another, whose spin lies in a p orbital of O, r²SCAN's isotropic part there was 50% too large, and HSE06's 4%. At a Zn with spin in its d shell, the core's term that is left out can exceed the isotropic coupling. In six defects' cells in r²SCAN, four k-points moved the largest isotropic coupling by at most 3%, though in three the gap closed, so a larger cell, which wasn't tried, might not hold the electron so. LAK's and HSE06's values are at r²SCAN's structure, and would differ at their own. No second code has repeated a film. Against the largest principal values at ten nuclei, of interstitial Zn in ZnSe, H in CaF₂, muonium in MgO and the radicals ZnH, GaO and InO, HSE06's median miss was 5%, with eight within 30%, which passes our bars of 15% and three quarters. r²SCAN's was 5%, and LAK's 6%. But the only Ga and In among them, in GaO and InO, were 46 and 68% too small in HSE06, 30 and 44% in r²SCAN, and 10 and 12% in LAK. We found no measured coupling of a vacancy, or in a film."], "members": [{"member": "cell 1, site 112, In 13 (4 O)", "r²SCAN": 4756.0, "LAK": 4888.0, "HSE06": 5225.0}, {"member": "cell 1, site 73, In 11 (4 O)", "r²SCAN": 4641.0, "LAK": 4797.0, "HSE06": 4882.0}, {"member": "cell 2, site 126, In 3 (4 O)", "note": "Its form lies over another that a wider search found at its site.", "r²SCAN": 2292.0, "LAK": 2277.0, "HSE06": 2507.0}, {"member": "cell 2, site 126, from a later search, In 3 (4 O)", "note": "Its form is shallow in r²SCAN, and may ionise in a larger cell.", "r²SCAN": 3529.0, "LAK": 3708.0, "HSE06": 3965.0}, {"member": "cell 3, site 109, In 7 (4 O)", "r²SCAN": 3033.0, "LAK": 3046.0, "HSE06": 3277.0}, {"member": "cell 3, site 120, In 5 (6 O)", "note": "Its form is shallow in r²SCAN, and may ionise in a larger cell.", "r²SCAN": 2473.0, "LAK": 2458.0, "HSE06": 2936.0}, {"member": "cell 3, site 122, In 15 (4 O)", "note": "Its form is shallow in r²SCAN, and may ionise in a larger cell.", "r²SCAN": 2302.0, "LAK": 2341.0, "HSE06": 2628.0}, {"member": "cell 4, site 107, In 11 (4 O)", "r²SCAN": 2638.0, "LAK": 2678.0, "HSE06": 2891.0}, {"member": "cell 4, site 136, In 9 (3 O)", "note": "Its form lies over another that a wider search found at its site.", "r²SCAN": 5084.0, "LAK": 5407.0, "HSE06": 5428.0}, {"member": "cell 4, site 136, from a later search, In 9 (3 O)", "r²SCAN": 4546.0, "LAK": 4709.0, "HSE06": 4816.0}, {"member": "cell 6, site 116, In 6 (4 O)", "r²SCAN": 3289.0, "LAK": 3375.0, "HSE06": 3619.0}, {"member": "cell 6, site 122, In 8 (5 O)", "note": "Its form lies over another that a wider search found at its site.", "r²SCAN": 2286.0, "LAK": 2257.0, "HSE06": 2561.0}, {"member": "cell 6, site 122, from a later search, In 8 (5 O)", "r²SCAN": 1697.0, "LAK": 1645.0, "HSE06": 1875.0}, {"member": "cell 7, site 125, In 2 (4 O)", "note": "Its form is shallow in r²SCAN, and may ionise in a larger cell.", "r²SCAN": 2278.0, "LAK": 2273.0, "HSE06": 2598.0}, {"member": "cell 8, site 133, In 8 (5 O)", "r²SCAN": 1260.0, "LAK": 1192.0, "HSE06": 1399.0}], "agreement": {"margin": 10.0, "all methods": {"on_each_member's_sign": {"agree": 15, "disagree": 0}, "on_each_pair's_order": {"agree": 100, "disagree": 3, "too_close_to_tell": 2}}, "LAK against r²SCAN": {"on_each_member's_sign": {"agree": 15, "disagree": 0}, "on_each_pair's_order": {"agree": 101, "disagree": 0, "too_close_to_tell": 4}, "mean_difference": 63.1, "mean_absolute_difference_as_percent_of_the_mean_size": 2.9, "mean_absolute_difference_in_changes_between_members_as_percent_of_their_mean_size": 8.9}, "HSE06 against r²SCAN": {"on_each_member's_sign": {"agree": 15, "disagree": 0}, "on_each_pair's_order": {"agree": 100, "disagree": 2, "too_close_to_tell": 3}, "mean_difference": 300.0, "mean_absolute_difference_as_percent_of_the_mean_size": 9.8, "mean_absolute_difference_in_changes_between_members_as_percent_of_their_mean_size": 8.3}}}, {"quantity": "⁶⁹Ga's isotropic coupling at the metal with the most spin at charge +1, in MHz", "methods_and_checks": ["Plane-wave PAW DFT in VASP 6.6.1, with the potentials In_d, Ga_d_GW, Zn, O and H, at 450 eV, in a periodic amorphous cell of about 72 metal atoms, made self-consistent at the one k-point (¼, ¼, ¼). Each run begins with a rough one in PBEsol, which in a charged cell gives a BRMIX warning, as it starts from neutral atoms. Every run is a single point at a structure that r²SCAN relaxed in our DFT code, in a cell that a learned potential had quenched. A defect's structure is a minimum from a search about one site. It needn't be the lowest there, nor its charge the stable one. The cell has one defect for about 100 O, and a uniform background cancels any charge. Its O are matched to the perfect film's by the least movement, which also names any vacant site, and a distance from the defect is from the nearest of that site and its H. r²SCAN and LAK are meta-GGAs, and HSE06 is a screened hybrid. A hyperfine coupling, as ESR or ENDOR sees it, is between the cell's one unpaired electron and a nucleus, with the atoms at rest, scalar relativity and no spin–orbit coupling. It has an isotropic (Fermi contact) part and a dipolar one, and its principal values include both. The core's polarisation is included for O, and left out for the metals. The nuclear g-factors are 5.586 for ¹H, −0.758 for ¹⁷O, 1.231 for ¹¹⁵In, 1.344 for ⁶⁹Ga and 0.350 for ⁶⁷Zn, from PySCF's table. An atom's spin is that within its own sphere, so the atoms' spins add up to less than one, and H's small sphere holds only about 37% of a neutral H atom's. The spread is the share of the atoms over which the spin lies, by the participation ratio of their spins' sizes. The pattern's standard deviation is that in field of all the ESR lines together, resolved splittings included, from the couplings of all the cell's In, Ga and H, taken as those isotopes, over all directions, at a g of 2 and in a much greater field. It isn't one line's width, and where one nucleus gives most of it, ESR may see separate lines. In, Ga and Zn count as bonded to O within 2.65, 2.35 and 2.5 Å, and to H within 2.45, 2.2 and 2.25, and H to O within 1.3. Such a form is almost never the stable one, and many sites have none. Of about 2,100, 99% lay over the mean of the two neighbouring charges in HSE06, and a neutral H atom by 1.7 to 3.2 eV. In eight small radicals in r²SCAN, each element's largest principal values were on average within 3% of those of PySCF with all electrons. In another, whose spin lies in a p orbital of O, r²SCAN's isotropic part there was 50% too large, and HSE06's 4%. At a Zn with spin in its d shell, the core's term that is left out can exceed the isotropic coupling. In six defects' cells in r²SCAN, four k-points moved the largest isotropic coupling by at most 3%, though in three the gap closed, so a larger cell, which wasn't tried, might not hold the electron so. LAK's and HSE06's values are at r²SCAN's structure, and would differ at their own. No second code has repeated a film. Against the largest principal values at ten nuclei, of interstitial Zn in ZnSe, H in CaF₂, muonium in MgO and the radicals ZnH, GaO and InO, HSE06's median miss was 5%, with eight within 30%, which passes our bars of 15% and three quarters. r²SCAN's was 5%, and LAK's 6%. But the only Ga and In among them, in GaO and InO, were 46 and 68% too small in HSE06, 30 and 44% in r²SCAN, and 10 and 12% in LAK. We found no measured coupling of a vacancy, or in a film."], "members": [{"member": "cell 1, site 132, Ga 18 (3 O)", "note": "Its form relaxes to another structure in HSE06.", "r²SCAN": 1151.0, "LAK": 1202.0, "HSE06": 1188.0}, {"member": "cell 2, site 103, Ga 33 (3 O)", "r²SCAN": 1588.0, "LAK": 1655.0, "HSE06": 1670.0}, {"member": "cell 2, site 153, Ga 27 (3 O)", "note": "Its form is shallow in r²SCAN, and may ionise in a larger cell. Its form lies over another that a wider search found at its site.", "r²SCAN": 938.0, "LAK": 967.0, "HSE06": 949.0}, {"member": "cell 2, site 153, from a later search, Ga 27 (3 O)", "note": "Its form is shallow in r²SCAN, and may ionise in a larger cell.", "r²SCAN": 1004.0, "LAK": 1036.0, "HSE06": 1015.0}, {"member": "cell 4, site 83, Ga 25 (3 O)", "note": "Its form lies over another that a wider search found at its site.", "r²SCAN": 873.0, "LAK": 860.0, "HSE06": 858.0}, {"member": "cell 4, site 83, from a later search, Ga 30 (3 O)", "note": "Its form is shallow in r²SCAN, and may ionise in a larger cell.", "r²SCAN": 1072.0, "LAK": 1116.0, "HSE06": 1132.0}, {"member": "cell 4, site 85, Ga 20 (3 O)", "r²SCAN": 1423.0, "LAK": 1450.0, "HSE06": 1477.0}, {"member": "cell 5, site 118, Ga 22 (3 O)", "r²SCAN": 1889.0, "LAK": 1923.0, "HSE06": 1896.0}, {"member": "cell 5, site 159, Ga 27 (3 O)", "r²SCAN": 1762.0, "LAK": 1837.0, "HSE06": 1829.0}, {"member": "cell 5, site 79, Ga 30 (3 O)", "r²SCAN": 1040.0, "LAK": 1073.0, "HSE06": 1026.0}, {"member": "cell 6, site 120, Ga 28 (3 O)", "note": "Its form is shallow in r²SCAN, and may ionise in a larger cell.", "r²SCAN": 939.0, "LAK": 959.0, "HSE06": 968.0}, {"member": "cell 6, site 156, Ga 35 (3 O)", "r²SCAN": 1509.0, "LAK": 1487.0, "HSE06": 1529.0}, {"member": "cell 7, site 108, Ga 35 (3 O)", "r²SCAN": 1884.0, "LAK": 1941.0, "HSE06": 1927.0}, {"member": "cell 7, site 139, Ga 34 (3 O)", "r²SCAN": 1183.0, "LAK": 1229.0, "HSE06": 1223.0}, {"member": "cell 7, site 89, Ga 27 (4 O)", "note": "Its form is shallow in r²SCAN, and may ionise in a larger cell.", "r²SCAN": 725.0, "LAK": 760.0, "HSE06": 743.0}, {"member": "cell 8, site 130, Ga 29 (3 O)", "r²SCAN": 1564.0, "LAK": 1609.0, "HSE06": 1589.0}, {"member": "cell 8, site 79, Ga 31 (3 O)", "note": "Its form lies over another that a wider search found at its site.", "r²SCAN": 2021.0, "LAK": 2077.0, "HSE06": 2078.0}, {"member": "cell 8, site 79, from a later search, Ga 20 (3 O)", "r²SCAN": 1947.0, "LAK": 2021.0, "HSE06": 2037.0}], "agreement": {"margin": 10.0, "all methods": {"on_each_member's_sign": {"agree": 18, "disagree": 0}, "on_each_pair's_order": {"agree": 151, "disagree": 0, "too_close_to_tell": 2}}, "LAK against r²SCAN": {"on_each_member's_sign": {"agree": 18, "disagree": 0}, "on_each_pair's_order": {"agree": 151, "disagree": 0, "too_close_to_tell": 2}, "mean_difference": 38.3, "mean_absolute_difference_as_percent_of_the_mean_size": 3.1, "mean_absolute_difference_in_changes_between_members_as_percent_of_their_mean_size": 5.8}, "HSE06 against r²SCAN": {"on_each_member's_sign": {"agree": 18, "disagree": 0}, "on_each_pair's_order": {"agree": 151, "disagree": 0, "too_close_to_tell": 2}, "mean_difference": 34.6, "mean_absolute_difference_as_percent_of_the_mean_size": 2.8, "mean_absolute_difference_in_changes_between_members_as_percent_of_their_mean_size": 7.1}}}, {"quantity": "⁶⁷Zn's isotropic coupling at the metal with the most spin at charge +1, in MHz", "methods_and_checks": ["Plane-wave PAW DFT in VASP 6.6.1, with the potentials In_d, Ga_d_GW, Zn, O and H, at 450 eV, in a periodic amorphous cell of about 72 metal atoms, made self-consistent at the one k-point (¼, ¼, ¼). Each run begins with a rough one in PBEsol, which in a charged cell gives a BRMIX warning, as it starts from neutral atoms. Every run is a single point at a structure that r²SCAN relaxed in our DFT code, in a cell that a learned potential had quenched. A defect's structure is a minimum from a search about one site. It needn't be the lowest there, nor its charge the stable one. The cell has one defect for about 100 O, and a uniform background cancels any charge. Its O are matched to the perfect film's by the least movement, which also names any vacant site, and a distance from the defect is from the nearest of that site and its H. r²SCAN and LAK are meta-GGAs, and HSE06 is a screened hybrid. A hyperfine coupling, as ESR or ENDOR sees it, is between the cell's one unpaired electron and a nucleus, with the atoms at rest, scalar relativity and no spin–orbit coupling. It has an isotropic (Fermi contact) part and a dipolar one, and its principal values include both. The core's polarisation is included for O, and left out for the metals. The nuclear g-factors are 5.586 for ¹H, −0.758 for ¹⁷O, 1.231 for ¹¹⁵In, 1.344 for ⁶⁹Ga and 0.350 for ⁶⁷Zn, from PySCF's table. An atom's spin is that within its own sphere, so the atoms' spins add up to less than one, and H's small sphere holds only about 37% of a neutral H atom's. The spread is the share of the atoms over which the spin lies, by the participation ratio of their spins' sizes. The pattern's standard deviation is that in field of all the ESR lines together, resolved splittings included, from the couplings of all the cell's In, Ga and H, taken as those isotopes, over all directions, at a g of 2 and in a much greater field. It isn't one line's width, and where one nucleus gives most of it, ESR may see separate lines. In, Ga and Zn count as bonded to O within 2.65, 2.35 and 2.5 Å, and to H within 2.45, 2.2 and 2.25, and H to O within 1.3. Such a form is almost never the stable one, and many sites have none. Of about 2,100, 99% lay over the mean of the two neighbouring charges in HSE06, and a neutral H atom by 1.7 to 3.2 eV. In eight small radicals in r²SCAN, each element's largest principal values were on average within 3% of those of PySCF with all electrons. In another, whose spin lies in a p orbital of O, r²SCAN's isotropic part there was 50% too large, and HSE06's 4%. At a Zn with spin in its d shell, the core's term that is left out can exceed the isotropic coupling. In six defects' cells in r²SCAN, four k-points moved the largest isotropic coupling by at most 3%, though in three the gap closed, so a larger cell, which wasn't tried, might not hold the electron so. LAK's and HSE06's values are at r²SCAN's structure, and would differ at their own. No second code has repeated a film. Against the largest principal values at ten nuclei, of interstitial Zn in ZnSe, H in CaF₂, muonium in MgO and the radicals ZnH, GaO and InO, HSE06's median miss was 5%, with eight within 30%, which passes our bars of 15% and three quarters. r²SCAN's was 5%, and LAK's 6%. But the only Ga and In among them, in GaO and InO, were 46 and 68% too small in HSE06, 30 and 44% in r²SCAN, and 10 and 12% in LAK. We found no measured coupling of a vacancy, or in a film."], "members": [{"member": "cell 2, site 115, Zn 44 (3 O)", "note": "Its form lies over another that a wider search found at its site.", "r²SCAN": 349.0, "LAK": 362.0, "HSE06": 371.0}, {"member": "cell 2, site 115, from a later search, Zn 44 (3 O)", "note": "Its form is shallow in r²SCAN, and may ionise in a larger cell.", "r²SCAN": 241.0, "LAK": 243.0, "HSE06": 254.0}, {"member": "cell 5, site 81, Zn 38 (3 O)", "note": "Its form is shallow in r²SCAN, and may ionise in a larger cell.", "r²SCAN": 197.0, "LAK": 206.0, "HSE06": 218.0}, {"member": "cell 8, site 121, Zn 49 (3 O)", "note": "Its form is shallow in r²SCAN, and may ionise in a larger cell.", "r²SCAN": 286.0, "LAK": 299.0, "HSE06": 292.0}], "agreement": {"margin": 10.0, "all methods": {"on_each_member's_sign": {"agree": 4, "disagree": 0}, "on_each_pair's_order": {"agree": 6, "disagree": 0}}, "LAK against r²SCAN": {"on_each_member's_sign": {"agree": 4, "disagree": 0}, "on_each_pair's_order": {"agree": 6, "disagree": 0}, "mean_difference": 9.25, "mean_absolute_difference_as_percent_of_the_mean_size": 3.4, "mean_absolute_difference_in_changes_between_members_as_percent_of_their_mean_size": 7.4}, "HSE06 against r²SCAN": {"on_each_member's_sign": {"agree": 4, "disagree": 0}, "on_each_pair's_order": {"agree": 6, "disagree": 0}, "mean_difference": 15.5, "mean_absolute_difference_as_percent_of_the_mean_size": 5.8, "mean_absolute_difference_in_changes_between_members_as_percent_of_their_mean_size": 11.2}}}]}